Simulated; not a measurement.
{"formula": "CuH", "space_group": "P6_3mc", "property": "spin–orbit splittings at the band edges", "method": {"name": "r²SCAN with spin–orbit coupling", "program": "dft", "known_error": "In our tests on 11 semiconductors with no atom heavier than tellurium, r²SCAN's split-off energies were typically 5% under the measured ones (in Carrier and Wei, arXiv:cond-mat/0403409), while its gaps are usually too narrow, and its spin splittings have had only one test against measurement (Sakano et al., arXiv:1205.3005)."}, "notes": ["The bands, and so the gap, were made self-consistent with spin–orbit coupling, with no atom moved.", "Coordinates of k are in the reciprocal axes of the conventional cell."], "caution": "The crystal's structure or ground state is in some doubt; see the notes after the results.", "structure": {"cell": {"a": 2.83, "c": 4.539}, "sites": [["Cu", "2b", "1/3", "2/3", 0], ["H", "2b", "1/3", "2/3", 0.3802]], "relaxed_in": "r²SCAN", "starting_structure": "a measured one from the Crystallography Open Database"}, "values": {"r²SCAN_gap_without_the_coupling_eV": 0.74, "r²SCAN_gap_with_the_coupling_eV": 0.71, "valence_top_at": "near k = (0.24, 0.24, 0)", "conduction_bottom_at": "Γ", "valence_spin_splitting_meV": 60, "conduction_spin_splitting_meV": 0, "conduction_spin_splitting_coefficient_α_eV_Å": "under 0.05"}, "ground_state": {"method": "r²SCAN", "program": "dft", "energy_above_hull_meV_per_atom": 116, "magnetic_order": "none"}, "notes_on_the_results": {"notes": ["Without the coupling, neither edge is a threefold level that lies clear of the other bands, so no split-off energy is given.", "Spins at the valence edge: the band's two branches lie 60 meV apart. The edge is a valley away from the k-points at which time reversal makes them meet, so it has no linear coefficient.", "Spins at the conduction edge: the band's two branches lie within 1 meV of each other. Near Γ they have no splitting that is linear in k, or one with a coefficient under 0.05 eV Å. The fit gives about 0.030, which is too small to be resolved here.", "The remaining notes are on the crystal's structure and ground state.", "Its volume ends 6% smaller than in the measured structure from which it began, which is beyond the usual error.", "Learned potentials relaxed some other structures of this formula and put them higher, and DFT didn't calculate them, so one may still be lower.", "At its size, the gap in r²SCAN is typically 20 to 40% too narrow, by our tests, and can be under half the real one."]}, "run_times": {"this_property": ["r²SCAN+SOC single point with band energies (4 atoms, 600 k-points, with a search for the band edges over many further k-points): 10 s on 4 vCPUs (AMD EPYC)."]}}